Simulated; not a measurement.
{"series": "CH3CCC(CH3)O* → CH3CCCCH3* + O*, on the clean faces of conductors", "what_changes": "the face", "about": "These values are gathered from the members' own records, and the series may have further members that aren't given here. A pair of members is compared in the methods that have both. The methods disagree on it if two put it in opposite orders, each by more than any stated margin, and it's otherwise too close to tell if one is within that margin. Signs are counted likewise. A percentage is null where the mean size is within the margin. Agreement between methods doesn't show that they're right.", "quantities": [{"quantity": "the reaction's energy, in eV", "methods_and_checks": ["Plane-wave PAW DFT. rev-vdW-DF2 made the structures and vibrations, from starts that learned potentials proposed, and r²SCAN+rVV10, optB88-vdW and RPBE are single points on those structures. optB88-vdW is close kin to rev-vdW-DF2, so their agreement shows little, and RPBE has no dispersion, so it binds large fragments too weakly. A star marks what is adsorbed. Each fragment is alone in its cell on a clean face, where a film that grows is crowded and rough. Energies are electronic, with no zero-point energy unless they say so. Against 9 binding energies of H, O and small molecules on Ru, Rh and Ir, derived from measurements, the mean absolute error was 0.33 eV (29% of the mean size) in rev-vdW-DF2, 0.49 (43%) in r²SCAN+rVV10, 0.33 (29%) in optB88-vdW and 0.29 (25%) in RPBE. In rev-vdW-DF2, all of them were too strong. RPBE's error is mostly that of NH₃ and two alkanes, which it binds too weakly or not at all. In rev-vdW-DF2, 7 differences between them of over 0.2 eV (0.61 on average) were 25% off, and 100% had the right sign. So rev-vdW-DF2 missed our pass mark (0.2 eV and 25%, with differences under 50% off and 85% right in sign). Trends between faces are barely tested. No measured case had a halogen, a precursor or a large ligand, or was on Mo or a compound."], "members": [{"member": "CoSi₂(110)", "rev-vdW-DF2": -0.79, "r²SCAN+rVV10": -0.84, "optB88-vdW": -0.82, "RPBE": -0.79}, {"member": "Mo(110)", "rev-vdW-DF2": -1.42, "r²SCAN+rVV10": -1.5, "optB88-vdW": -1.4, "RPBE": -1.36}, {"member": "NiAl(110)", "rev-vdW-DF2": -0.28, "r²SCAN+rVV10": -0.34, "optB88-vdW": -0.36, "RPBE": -0.05}, {"member": "RhAl(110)", "rev-vdW-DF2": 0.17, "r²SCAN+rVV10": 0.12, "optB88-vdW": 0.08, "RPBE": 0.4}, {"member": "RuAl(100)", "rev-vdW-DF2": -0.25, "r²SCAN+rVV10": -0.1, "optB88-vdW": -0.36, "RPBE": -0.22}], "agreement": {"margin": 0.05, "all methods but RPBE": {"on_each_member's_sign": {"agree": 5, "disagree": 0}, "on_each_pair's_order": {"agree": 9, "disagree": 0, "too_close_to_tell": 1}}, "all methods": {"on_each_member's_sign": {"agree": 4, "disagree": 0, "too_close_to_tell": 1}, "on_each_pair's_order": {"agree": 9, "disagree": 1}}, "r²SCAN+rVV10 against rev-vdW-DF2": {"on_each_member's_sign": {"agree": 5, "disagree": 0}, "on_each_pair's_order": {"agree": 9, "disagree": 0, "too_close_to_tell": 1}, "mean_difference": -0.018, "mean_absolute_difference_as_percent_of_the_mean_size": 13.4, "mean_absolute_difference_in_changes_between_members_as_percent_of_their_mean_size": 12.6}, "optB88-vdW against rev-vdW-DF2": {"on_each_member's_sign": {"agree": 5, "disagree": 0}, "on_each_pair's_order": {"agree": 9, "disagree": 0, "too_close_to_tell": 1}, "mean_difference": -0.058, "mean_absolute_difference_as_percent_of_the_mean_size": 11.3, "mean_absolute_difference_in_changes_between_members_as_percent_of_their_mean_size": 8.6}, "RPBE against rev-vdW-DF2": {"on_each_member's_sign": {"agree": 4, "disagree": 0, "too_close_to_tell": 1}, "on_each_pair's_order": {"agree": 9, "disagree": 0, "too_close_to_tell": 1}, "mean_difference": 0.11, "mean_absolute_difference_as_percent_of_the_mean_size": 18.9, "mean_absolute_difference_in_changes_between_members_as_percent_of_their_mean_size": 17.7}}}, {"quantity": "the barrier, as the rise from the reactants to the highest of them, the top and the products, in eV", "methods_and_checks": ["Plane-wave PAW DFT. rev-vdW-DF2 made the structures and vibrations, from starts that learned potentials proposed, and r²SCAN+rVV10, optB88-vdW and RPBE are single points on those structures. optB88-vdW is close kin to rev-vdW-DF2, so their agreement shows little, and RPBE has no dispersion, so it binds large fragments too weakly. A star marks what is adsorbed. Each fragment is alone in its cell on a clean face, where a film that grows is crowded and rough. Energies are electronic, with no zero-point energy unless they say so. Against 15 barriers of small molecules on Ru, Rh, Ir and NiAl, derived from measurements (three are those of functionals that match molecular beams, one of them RPBE), the mean absolute error was 0.41 eV (46% of the mean size) in rev-vdW-DF2, 0.50 (55%) in r²SCAN+rVV10, 0.35 (39%) in optB88-vdW and 0.16 (18%) in RPBE. On average rev-vdW-DF2 put the 7 from the gas 0.56 eV (77%) too low, the 5 splittings on the surface 0.29 eV (31%) too low and the 3 recombinations 0.28 eV (22%) too high. In rev-vdW-DF2, 29 differences between them of over 0.2 eV (0.87 on average) were 58% off, and 86% had the right sign. So rev-vdW-DF2 missed our pass mark (0.2 eV and 25%, with differences under 50% off and 85% right in sign). RPBE met it. Trends between faces are barely tested. No measured case had a halogen, a precursor or a large ligand, or was on Mo or a silicide."], "members": [{"member": "CoSi₂(110)", "note": "On a rigid slab the saddle has no imaginary mode, so its lowest one is left out of the rates.", "rev-vdW-DF2": 0.74, "r²SCAN+rVV10": 0.65, "optB88-vdW": 0.85, "RPBE": 1.11}, {"member": "Mo(110)", "rev-vdW-DF2": 0.23, "r²SCAN+rVV10": 0.27, "optB88-vdW": 0.22, "RPBE": 0.24}, {"member": "NiAl(110)", "rev-vdW-DF2": 0.86, "r²SCAN+rVV10": 0.83, "optB88-vdW": 0.83, "RPBE": 1.11}, {"member": "RhAl(110)", "rev-vdW-DF2": 1.02, "r²SCAN+rVV10": 1.05, "optB88-vdW": 0.99, "RPBE": 1.26}, {"member": "RuAl(100)", "rev-vdW-DF2": 0.96, "r²SCAN+rVV10": 0.95, "optB88-vdW": 0.94, "RPBE": 1.37}], "agreement": {"margin": 0.05, "all methods but RPBE": {"on_each_member's_sign": {"agree": 5, "disagree": 0}, "on_each_pair's_order": {"agree": 8, "disagree": 0, "too_close_to_tell": 2}}, "all methods": {"on_each_member's_sign": {"agree": 5, "disagree": 0}, "on_each_pair's_order": {"agree": 8, "disagree": 1, "too_close_to_tell": 1}}, "r²SCAN+rVV10 against rev-vdW-DF2": {"on_each_member's_sign": {"agree": 5, "disagree": 0}, "on_each_pair's_order": {"agree": 10, "disagree": 0}, "mean_difference": -0.012, "mean_absolute_difference_as_percent_of_the_mean_size": 5.2, "mean_absolute_difference_in_changes_between_members_as_percent_of_their_mean_size": 17.8}, "optB88-vdW against rev-vdW-DF2": {"on_each_member's_sign": {"agree": 5, "disagree": 0}, "on_each_pair's_order": {"agree": 8, "disagree": 0, "too_close_to_tell": 2}, "mean_difference": 0.004, "mean_absolute_difference_as_percent_of_the_mean_size": 5.2, "mean_absolute_difference_in_changes_between_members_as_percent_of_their_mean_size": 16.7}, "RPBE against rev-vdW-DF2": {"on_each_member's_sign": {"agree": 5, "disagree": 0}, "on_each_pair's_order": {"agree": 8, "disagree": 1, "too_close_to_tell": 1}, "mean_difference": 0.256, "mean_absolute_difference_as_percent_of_the_mean_size": 33.6, "mean_absolute_difference_in_changes_between_members_as_percent_of_their_mean_size": 51.7}}}]}